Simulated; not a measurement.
{"material": "amorphous Nb₀.₇Ti₀.₃O₁.₄₃N₀.₆₁ on Si", "family": "amorphous insulators on silicon, germanium and other cubic channels", "design": {"channel": "Si", "host": "Nb", "guest": "Ti", "share": 0.3, "nitrogen": 0.3}, "what": "one cell of amorphous Nb₀.₇Ti₀.₃O₁.₄₃N₀.₆₁", "formula": "Nb24Ti10N20O50", "method": "Quenched from the melt with the learned potential PET-MAD, which also gave the vibrations, and relaxed with its cell in r²SCAN (our DFT code). The gap with vibrations is from one snapshot, so its difference from the gap at rest is noisy. A gap is at Γ. It passes over one filled level for every 20 anions, and up to as many empty ones that are spread over fewer than ten atoms. The optical permittivity is from r²SCAN in VASP.", "check_against_measurements": {"summary": "This method failed its check, against internal photoemission from one group on 12 channels and photoemission from seven groups on silicon. Between channels, a change in the insulator's conduction edge over the channel's valence edge was 0.68 eV off (root mean square), where 0.5 was allowed and predicting no change gives 0.70. A change of insulator was 0.69 eV off for electrons, against 0.64, and 0.87 for holes, against 0.92. Without silica, both were about twice as far off as predicting no change. Against internal photoemission, the conduction edges of insulators other than silica lay 0.5 eV too low on silicon, on average, and 0.5 eV too high on germanium. Barriers for holes were 0.7 eV too high on average, and Al₂O₃'s and HfO₂'s on silicon 0.9 to 2.3 eV too high. Nine of the alloy channels weren't compared, SiGe among them. The channel's gap, which the barrier for electrons subtracts, is unchecked, as are the density, the permittivity and the bonds.", "properties": {}}, "caveats": ["By our own rule, a cell is partly crystallised if its cations' strongest Bragg peak is over half a perfect crystal's. Glassy ones have 0.15 to 0.4 of it, and some lie between.", "The hybrid's gaps of these glasses can miss those of real films by about 2 eV either way. Silica's is 9.9 eV against a measured 8.9 (Afanas'ev and Stesmans, 2000)."], "quench_ps": 14.1, "partly_crystallised": false, "density_g_cm3": 3.805, "optical_permittivity_zz": 5.602, "gap_ev": {"r2scan": 2.575, "hse06": 3.405, "dielectric_dependent_pbe0": 3.603, "dielectric_dependent_pbe0_with_vibrations": 3.319}, "cations": {"Nb": {"anions_around": 5.208, "median_bond_angstrom": 1.975}, "Ti": {"anions_around": 4.6, "median_bond_angstrom": 1.877}}, "largest_force_left_ev_angstrom": 0.039, "structure_from_learned_potential": {"lattice_angstrom": [[11.834, 0.0, 0.0], [0.0, 11.834, 0.0], [0.0, 0.0, 11.834]], "sites_fractional": [["O", 0.3109, 0.5374, 0.3017], ["O", 0.7695, 0.7306, 0.4916], ["O", 0.9391, 0.3862, 0.1437], ["O", 0.4049, 0.1583, 0.4372], ["N", 0.0751, 0.1972, 0.2934], ["O", 0.6031, 0.0893, 0.0021], ["O", 0.1562, 0.9791, 0.413], ["O", 0.7415, 0.3, 0.3321], ["Nb", 0.8273, 0.5757, 0.5053], ["O", 0.3635, 0.0189, 0.9079], ["Nb", 0.235, 0.088, 0.835], ["O", 0.2141, 0.5277, 0.919], ["N", 0.6281, 0.2569, 0.5318], ["Ti", 0.7358, 0.807, 0.7962], ["Ti", 0.9623, 0.0476, 0.9655], ["O", 0.1872, 0.2079, 0.5019], ["Nb", 0.554, 0.2801, 0.6744], ["O", 0.5276, 0.6454, 0.97], ["N", 0.4103, 0.558, 0.5294], ["O", 0.4859, 0.1175, 0.6338], ["Nb", 0.8174, 0.4267, 0.0193], ["Nb", 0.7838, 0.9011, 0.5082], ["Nb", 0.7203, 0.726, 0.2972], ["O", 0.093, 0.0313, 0.8771], ["N", 0.154, 0.8563, 0.1774], ["N", 0.7836, 0.5192, 0.651], ["Nb", 0.9761, 0.8573, 0.1791], ["O", 0.8337, 0.0742, 0.8815], ["O", 0.1733, 0.6434, 0.5397], ["N", 0.9443, 0.5432, 0.0093], ["Nb", 0.0258, 0.0722, 0.3897], ["O", 0.9212, 0.1724, 0.4706], ["O", 0.0028, 0.3958, 0.6308], ["N", 0.3957, 0.1164, 0.1372], ["Ti", 0.6737, 0.5352, 0.7628], ["N", 0.7043, 0.4679, 0.1217], ["Nb", 0.6564, 0.4216, 0.2636], ["N", 0.381, 0.9305, 0.2961], ["O", 0.547, 0.2982, 0.2222], ["Nb", 0.173, 0.5815, 0.3878], ["N", 0.2576, 0.0684, 0.6854], ["N", 0.1563, 0.4422, 0.4735], ["O", 0.3159, 0.7286, 0.0144], ["Ti", 0.0281, 0.5413, 0.1634], ["Nb", 0.2426, 0.8738, 0.3199], ["Nb", 0.1748, 0.3107, 0.3691], ["Nb", 0.3228, 0.1758, 0.582], ["N", 0.3113, 0.303, 0.2756], ["O", 0.0375, 0.6105, 0.309], ["O", 0.2793, 0.7278, 0.3734], ["Ti", 0.1674, 0.7351, 0.0713], ["O", 0.7237, 0.0557, 0.5037], ["Nb", 0.3741, 0.5983, 0.9504], ["Ti", 0.7128, 0.1605, 0.9174], ["N", 0.5511, 0.4402, 0.7152], ["N", 0.9268, 0.922, 0.05], ["O", 0.9699, 0.6046, 0.5337], ["O", 0.3898, 0.5945, 0.7921], ["O", 0.2411, 0.2459, 0.8506], ["O", 0.015, 0.5728, 0.7658], ["O", 0.6249, 0.2145, 0.8032], ["O", 0.0065, 0.3579, 0.8536], ["Nb", 0.2667, 0.4199, 0.1583], ["Nb", 0.1607, 0.3871, 0.8752], ["O", 0.0085, 0.7058, 0.1134], ["N", 0.1764, 0.3398, 0.0486], ["O", 0.7468, 0.5629, 0.3444], ["O", 0.5603, 0.0774, 0.3278], ["O", 0.5329, 0.5027, 0.3231], ["Nb", 0.112, 0.5175, 0.6229], ["Ti", 0.5926, 0.7717, 0.0316], ["O", 0.5336, 0.7327, 0.3554], ["O", 0.8111, 0.2825, 0.6638], ["O", 0.8656, 0.747, 0.8537], ["O", 0.6524, 0.6883, 0.7582], ["O", 0.3851, 0.4784, 0.0586], ["O", 0.7592, 0.8896, 0.6661], ["Ti", 0.5233, 0.8921, 0.3575], ["O", 1.0, 0.1629, 0.0608], ["N", 0.1211, 0.4181, 0.2499], ["Nb", 0.4643, 0.0237, 0.0326], ["N", 0.3869, 0.3114, 0.6415], ["Ti", 0.4329, 0.605, 0.3824], ["O", 0.109, 0.7484, 0.9257], ["O", 0.5203, 0.9373, 0.5006], ["O", 0.6588, 0.8564, 0.9191], ["O", 0.9608, 0.9967, 0.2741], ["O", 0.6914, 0.8838, 0.3562], ["Nb", 0.7971, 0.2703, 0.4832], ["Nb", 0.8834, 0.4, 0.7335], ["Ti", 0.0525, 0.2795, 0.1473], ["Nb", 0.4437, 0.1907, 0.2674], ["O", 0.7801, 0.2679, 0.9992], ["Nb", 0.5679, 0.0981, 0.4918], ["O", 0.927, 0.9409, 0.4882], ["O", 0.1777, 0.582, 0.1259], ["N", 0.2237, 0.4505, 0.7173], ["O", 0.8698, 0.7768, 0.2764], ["O", 0.496, 0.8806, 0.0917], ["Nb", 0.3908, 0.4857, 0.6667], ["O", 0.856, 0.4106, 0.4699], ["Nb", 0.9848, 0.6532, 0.8981], ["N", 0.6799, 0.7243, 0.1492], ["N", 0.7755, 0.4609, 0.8617]]}, "structure_after_r2scan": {"lattice_angstrom": [[11.986, -0.098, -0.106], [-0.098, 11.644, 0.258], [-0.106, 0.258, 11.854]], "sites_fractional": [["O", 0.3154, 0.5362, 0.301], ["O", 0.76, 0.7307, 0.4866], ["O", 0.9434, 0.3835, 0.1453], ["O", 0.4113, 0.1609, 0.4418], ["N", 0.0739, 0.1947, 0.2969], ["O", 0.6071, 0.0879, 0.012], ["O", 0.1458, 0.97, 0.4166], ["O", 0.7399, 0.2972, 0.3342], ["Nb", 0.8239, 0.5753, 0.5028], ["O", 0.3631, 0.0188, 0.917], ["Nb", 0.2343, 0.0879, 0.8441], ["O", 0.2149, 0.5318, 0.9182], ["N", 0.6279, 0.2544, 0.5365], ["Ti", 0.7323, 0.8085, 0.7972], ["Ti", 0.9626, 0.0501, 0.9612], ["O", 0.1986, 0.2049, 0.5041], ["Nb", 0.5552, 0.2778, 0.6776], ["O", 0.52, 0.6564, 0.9765], ["N", 0.4077, 0.5584, 0.5308], ["O", 0.4878, 0.1066, 0.6358], ["Nb", 0.8206, 0.4223, 0.0222], ["Nb", 0.7659, 0.9042, 0.5023], ["Nb", 0.7201, 0.7291, 0.2918], ["O", 0.0922, 0.0296, 0.8798], ["N", 0.1552, 0.8589, 0.1762], ["N", 0.7879, 0.5196, 0.6541], ["Nb", 0.9784, 0.8535, 0.1764], ["O", 0.8316, 0.0774, 0.8806], ["O", 0.167, 0.6471, 0.5267], ["N", 0.9477, 0.5422, 0.0043], ["Nb", 0.0168, 0.062, 0.3896], ["O", 0.9253, 0.1707, 0.4702], ["O", 0.0004, 0.3989, 0.6308], ["N", 0.3968, 0.1239, 0.1346], ["Ti", 0.6788, 0.53, 0.7621], ["N", 0.71, 0.4637, 0.1224], ["Nb", 0.6594, 0.4211, 0.2662], ["N", 0.3759, 0.9395, 0.3115], ["O", 0.5407, 0.305, 0.2255], ["Nb", 0.1747, 0.5786, 0.3767], ["N", 0.2584, 0.0666, 0.6961], ["N", 0.1566, 0.44, 0.4755], ["O", 0.313, 0.7389, 0.0032], ["Ti", 0.0325, 0.5427, 0.1565], ["Nb", 0.2381, 0.8753, 0.3229], ["Nb", 0.1722, 0.3082, 0.37], ["Nb", 0.3285, 0.1704, 0.589], ["N", 0.3068, 0.2999, 0.2784], ["O", 0.0411, 0.6161, 0.3], ["O", 0.2793, 0.7258, 0.3678], ["Ti", 0.1701, 0.744, 0.0645], ["O", 0.7268, 0.0703, 0.489], ["Nb", 0.3705, 0.6044, 0.9491], ["Ti", 0.715, 0.1593, 0.9248], ["N", 0.5547, 0.4391, 0.711], ["N", 0.9268, 0.9216, 0.0466], ["O", 0.9656, 0.605, 0.5253], ["O", 0.3949, 0.5893, 0.7944], ["O", 0.2361, 0.2484, 0.8588], ["O", 0.0227, 0.5753, 0.7639], ["O", 0.6239, 0.213, 0.8095], ["O", 0.0048, 0.3532, 0.8549], ["Nb", 0.2666, 0.4211, 0.158], ["Nb", 0.1582, 0.3917, 0.8695], ["O", 0.0116, 0.7089, 0.1023], ["N", 0.1734, 0.3427, 0.0531], ["O", 0.7468, 0.5625, 0.3421], ["O", 0.5553, 0.0781, 0.3286], ["O", 0.5373, 0.5009, 0.3313], ["Nb", 0.1123, 0.5208, 0.615], ["Ti", 0.5903, 0.7799, 0.0334], ["O", 0.5318, 0.736, 0.3466], ["O", 0.8157, 0.2712, 0.6679], ["O", 0.8665, 0.7496, 0.8462], ["O", 0.652, 0.6836, 0.7699], ["O", 0.3844, 0.4829, 0.0621], ["O", 0.7456, 0.8901, 0.6607], ["Ti", 0.5246, 0.8974, 0.3503], ["O", 0.0022, 0.1602, 0.06], ["N", 0.1252, 0.4258, 0.2542], ["Nb", 0.4653, 0.0275, 0.04], ["N", 0.3898, 0.3067, 0.6508], ["Ti", 0.4374, 0.6009, 0.3805], ["O", 0.1079, 0.7584, 0.9181], ["O", 0.5514, 0.9275, 0.4993], ["O", 0.6583, 0.8618, 0.9162], ["O", 0.9575, 0.9932, 0.269], ["O", 0.6923, 0.8894, 0.3403], ["Nb", 0.7956, 0.2577, 0.4896], ["Nb", 0.8854, 0.3936, 0.7335], ["Ti", 0.052, 0.274, 0.1463], ["Nb", 0.4392, 0.1936, 0.2688], ["O", 0.785, 0.2599, 0.0117], ["Nb", 0.5647, 0.0978, 0.4943], ["O", 0.9104, 0.9377, 0.484], ["O", 0.1812, 0.5884, 0.1228], ["N", 0.2227, 0.4507, 0.7173], ["O", 0.8708, 0.7719, 0.2715], ["O", 0.4999, 0.8835, 0.1089], ["Nb", 0.3921, 0.4835, 0.6696], ["O", 0.8438, 0.407, 0.4771], ["Nb", 0.9881, 0.6578, 0.8908], ["N", 0.6822, 0.7228, 0.1439], ["N", 0.7777, 0.4494, 0.8618]]}, "run_times": ["r²SCAN and HSE06 on the channel's crystal in our DFT code (8 atoms): 26 s on 16 vCPUs (Intel Xeon).", "melt, quench and vibrations of the glass with PET-MAD, 6 runs (104 atoms): 1,913 to 2,524 s each on 4 vCPUs (AMD EPYC).", "r²SCAN relaxation of the glass in our DFT code, 6 runs (104 atoms): 261 to 782 s each on 16 vCPUs (AMD EPYC, Intel Xeon).", "levels of the glass in our DFT code, once with HSE06 and twice with dielectric-dependent PBE0, 6 runs (104 atoms): 285 to 558 s each on 16 vCPUs (AMD EPYC, Intel Xeon).", "melt and quench of the insulator on the channel with PET-MAD, 10 runs (224 atoms): 581 to 1,327 s each on 16 vCPUs (AMD EPYC, Intel Xeon).", "r²SCAN relaxation of the stack in our DFT code, 10 runs (224 atoms): 144 to 467 s each on 16 vCPUs (AMD EPYC, Intel Xeon)."]}